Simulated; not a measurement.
{"formula": "ZrCrAl5", "space_group": "P4/mmm", "property": "Bader charges", "method": {"name": "r²SCAN, with Bader's analysis of the density", "program": "our DFT code", "known_error": "In our tests on over 100 crystals, our DFT code's and VASP's mean charges of an element differed by 0.01 e in the median, and by about 0.3 e at most, in perchlorates, where our DFT code's match a calculation with all the electrons."}, "notes": ["Sites are numbered by element in the order of the structure's list, and are given only where an element's atoms differ by 0.05 e or more.", "A Bader charge is not an oxidation state: in a salt it's usually smaller, and in an alloy it also counts how the atoms share the space.", "Our own script averages the atoms' charges, and gives any maximum of the density on a bond between two like atoms of a non-metal or metalloid to those atoms.", "Electrons between the atoms, as in an electride, count as an atom's unless the density has a maximum there.", "The remaining notes are on the crystal's structure and ground state.", "r²SCAN puts the magnetic metals Cr, Fe and Co too low in energy beside many of their compounds, so one that has been made can seem unstable, most of all where that element is among its competing phases.", "r²SCAN can give a metal moments that are too large, or that the real one lacks, and can choose the wrong order."], "structure": {"cell": {"a": 4.192, "c": 6.852}, "sites": [["Zr", "1a", 0, 0, 0], ["Cr", "1b", 0, 0, 0.5], ["Al", "1c", 0.5, 0.5, 0], ["Al", "4i", 0, 0.5, 0.2956]], "relaxed_in": "r²SCAN", "starting_structure": "a guess, made by putting other elements into a known structure and scaling its cell"}, "values": {"mean_charges_e": {"Zr": 1.03, "Cr": -1.39, "Al": 0.07}, "charges_of_unlike_sites_e": {"Al1": -0.47, "Al2": 0.21}, "mean_basin_volumes_Å3": {"Zr": 16.1, "Cr": 20.9, "Al": 16.7}}, "ground_state": {"method": "r²SCAN", "program": "our DFT code", "energy_above_hull_meV_per_atom": 122, "magnetic_order": "ferromagnetic"}, "run_times": {"this_property": ["Our DFT code, r²SCAN single point with Bader charges (7 atoms, 720 k-points, spin-polarised): 46 s on 4 vCPUs (AMD EPYC)."]}}